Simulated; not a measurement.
{"formula": "RbBaUBr6", "space_group": "P-31c", "property": "magnetic ground state among collinear orders", "method": {"name": "r²SCAN+U (U = 1 eV on uranium)", "program": "dft", "known_error": "On oxides and halides of Ce and uranium we have tested it on only two measured magnets, which are too few to give its error."}, "notes": ["The moments are spins alone, and a site's is that within a sphere whose radius is about 0.4 of its atom's shortest bond.", "The values with spin–orbit coupling rest on a further run, with no atom moved and the spins started along c. All the others leave it out. A small change in an actinide's spin doesn't show that the coupling matters little.", "The moments on uranium are the spins alone, without the orbital moment, which opposes the spin and is usually as large or larger. The real moments on uranium, and their order, may be quite different, or they may vanish.", "This is the lowest state found from seven collinear starts.", "In our tests on UO₂, CeO₂ and CeF₃, the gap in r²SCAN+U was about 1 to 3 eV too narrow (against the measured gaps in Chen and Kaltsoyannis, J. Phys. Chem. C 126, 11426, 2022; Lukens et al., Chemical Science, 2023; and Itoh et al., Journal of Luminescence, 2009).", "With spin–orbit coupling a gap in r²SCAN+U is usually too narrow, so it needn't be nearer the real one than the gap without."], "caution": "Some of these results are doubtful; see the notes after them.", "structure": {"cell": {"a": 8.119, "c": 13.901}, "sites": [["Rb", "2b", 0, 0, 0], ["Ba", "2c", "1/3", "2/3", 0.25], ["U", "2d", "2/3", "1/3", 0.25], ["Br", "12i", 0.0276, 0.3781, 0.6304]], "relaxed_in": "r²SCAN+U (U = 1 eV on uranium)", "starting_structure": "a calculated one from the Alexandria database"}, "values": {"magnetic_order": "ferromagnetic", "kind_of_order_is_decided_in_this_method": false, "net_moment_μB_per_formula_unit": 3.0, "magnetisation_T": 0.088, "site_moments_μB": {"U": 2.79}, "with_spin_orbit": {"sizes_of_spin_moments_μB": {"U": 2.68}, "net_spin_moment_μB_per_formula_unit": 2.9}, "without_it_on_the_same_k_points": {"sizes_of_spin_moments_μB": {"U": 2.79}, "net_spin_moment_μB_per_formula_unit": 3.0}}, "ground_state": {"method": "r²SCAN+U", "program": "dft", "energy_above_hull_meV_per_atom": 54}, "notes_on_the_results": {"notes": ["The magnetic order is undecided, since the lowest states are too close to rank with confidence. One of them has opposed spins and no net moment, and the values are for another. The spins lie 8.1 Å or more apart and hardly couple, so they would be paramagnetic at all but the lowest temperatures.", "The electrons with a U may settle in several states, and this is the lowest that a search found in this cell. A run that starts from free atoms' orbitals, with high parallel spins, ends instead in a metal. That lies 83 meV per atom above the lowest state that a search of the orbitals finds, with both on a starting guess that a learned potential had relaxed and DFT hadn't."]}}